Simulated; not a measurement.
{"formula": "Gd3YO6", "space_group": "R-3", "property": "band gap", "method": {"name": "HSE06, without phonons or spin–orbit coupling", "program": "dft"}, "notes": ["HSE06 with spin–orbit coupling isn't set up here for magnets.", "The remaining notes are on the crystal's structure and ground state.", "r²SCAN can choose the wrong magnetic order, or give one to a crystal that really has none."], "structure": {"cell": {"a": 9.727, "c": 11.405}, "sites": [["Gd", "18f", 0.0386, 0.2658, 0.2096], ["Y", "3a", 0, 0, 0], ["Y", "3b", 0, 0, 0.5], ["O", "18f", 0.0279, 0.1868, 0.8719], ["O", "18f", 0.0269, 0.2168, 0.4036]], "relaxed_in": "r²SCAN", "starting_structure": "a calculated one from the Materials Project"}, "values": {"band_gap_eV": 5.52, "gap_type": "direct", "valence_top_at": "Γ", "conduction_bottom_at": "Γ", "least_direct_gap_eV": 5.52, "band_gap_with_spin_orbit_eV": null}, "ground_state": {"method": "r²SCAN", "program": "dft", "energy_above_hull_meV_per_atom": 15, "band_gap_eV": 4.35, "magnetic_order": "antiferromagnetic"}, "notes_on_the_results": {"on_the_method": {"known_error": "In our tests on crystals other than halides to which it gave 4 to 6 eV, HSE06 missed 14 measured band gaps by 0.4 eV on average, nearly always too narrow, and 28 edges of absorption by as much, either way."}}, "run_times": {"this_property": ["HSE06 single point with band energies (20 atoms, 3×3×3 k-mesh, bands at 1 k-point, spin-polarised): 65 s on 16 vCPUs (AMD EPYC)."]}}